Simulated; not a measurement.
{"formula": "BaAg2", "space_group": "P6/mmm", "property": "relaxed structure and formation energy", "method": {"name": "r²SCAN", "program": "dft", "known_error": "On alloys and other crystals with few anions or none in our tests, it missed measured formation enthalpies by 0.05 eV per atom and volumes by 1.5% on average. Its competing phases and elements may have used any of our builds. Put on one zero, their energies agreed within 0.13 meV per atom in nine of ten, but about one magnetic run in fifty ended in another state."}, "notes": ["A learned potential took the relaxation's first steps, and DFT finished it. No distortion of lower symmetry was looked for, except any that an order of spins or orbitals brings, so the crystal may be unstable against one.", "The hull is built from a list of measured and predicted phases of these elements, in the same method. Most of those were relaxed by a learned potential and then loosely by DFT, which in a few left the potential's cell as it was.", "In our tests the cohesive energies of 22 transition metals missed by 0.4 eV per atom on average, and a compound carries its elements' errors in proportion.", "The states at the Fermi level are averaged over about 0.1 eV.", "The formation energy is relative to bcc Ba and fcc Ag.", "The relaxed crystal is itself among the listed phases, one from the Materials Project."], "values": {"formation_energy_eV_per_atom": -0.291, "energy_above_hull_meV_per_atom": 0, "cohesive_energy_eV_per_atom": 2.88, "band_gap_eV": 0.0, "states_at_fermi_level_per_eV_per_atom": 0.34, "unenhanced_sommerfeld_coefficient_mJ_per_K2_per_mol_of_atoms": 0.79, "density_g_per_cm3": 6.57, "volume_Å3_per_atom": 29.74, "magnetic_order": "none", "dimensions_of_bonding": 3, "is_polar": false, "nearest_neighbours_Å": {"Ag–Ag": 2.81, "Ba–Ag": 3.55}, "neighbours": {"Ba": "12 Ag at 3.55 Å", "Ag": "3 Ag at 2.81 Å and 6 Ba at 3.55 Å"}, "lowest_mixture_of_other_formulas": [{"formula": "Ba3Ag5", "space_group": "Cmcm", "share_of_atoms": 0.8, "formation_energy_eV_per_atom": -0.28, "structure_is_by_analogy": true}, {"formula": "BaAg5", "space_group": "P6/mmm", "share_of_atoms": 0.2, "formation_energy_eV_per_atom": -0.164, "structure_is_from": "the Materials Project"}], "energy_above_that_mixture_meV_per_atom": -35}, "measured": ["Measured on BaAg2 (Imma): volume 27.99 Å³/atom (293 K, diffraction).", "Measured on BaAg2 (Imma): volume 28.16 Å³/atom (diffraction)."], "structure": {"cell": {"a": 4.859, "c": 4.363}, "sites": [["Ba", "1a", 0, 0, 0], ["Ag", "2d", "1/3", "2/3", 0.5]], "relaxed_in": "r²SCAN", "before_relaxation": {"source": "a calculated one from the Alexandria database", "space_group": "P6/mmm", "cell": {"a": 4.912, "c": 4.418}, "sites": [["Ba", "1a", 0, 0, 0], ["Ag", "2d", "1/3", "2/3", 0.5]]}}, "notes_on_the_results": {"notes": ["Another structure of this formula, a measured one (COD 2009180) in space group Imma, lies 8 meV per atom above the crystal.", "No lower state came from starting with parallel spins."]}, "run_times": {"relaxation_and_ground_state": ["The learned potential PET-MAD, first guess at the structure, which DFT may not use (3 atoms): 12 s on 4 vCPUs (Intel Xeon).", "r²SCAN single point, 4 runs (3 atoms): from 4 s (8×8×8 k-mesh, light settings) to 6 s (8×8×8 k-mesh, spin-polarised, light settings) on 4 vCPUs (AMD EPYC), summing to 21 s.", "r²SCAN relaxation (3 atoms, 576 k-points, 5 steps): 10 s on 4 vCPUs (AMD EPYC).", "r²SCAN relaxation (3 atoms, 2,940 k-points, 5 steps): 10 s on 16 vCPUs (AMD EPYC).", "r²SCAN single point with band energies (3 atoms, 576 k-points, bands at 210 k-points): 6 s on 4 vCPUs (AMD EPYC).", "Together these used 5.9 vCPU-minutes."]}}